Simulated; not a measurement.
{"formula": "Zn2OS", "space_group": "I-42d", "property": "band gap under pressure", "method": {"name": "r²SCAN, from cells of slightly less and more volume with the shape and atoms relaxed, at 0 K", "program": "dft", "known_error": "In our tests of r²SCAN on nine mostly stiff crystals without moments, the gap's dE/d ln V was on average 1.0 eV from the measured one and its dE/dP 7 meV per GPa, though a soft crystal's error per GPa can be many times that."}, "notes": ["The remaining notes are on the crystal's structure and ground state.", "The gap of an oxide of Zn, Cd, In or tetravalent Sn in r²SCAN is often half the real one."], "values": {"gap_slope_with_pressure_meV_per_GPa": 31.9, "gap_slope_with_log_volume_eV": -3.45, "least_direct_gap_slope_with_log_volume_eV": -3.45, "hydrostatic_bulk_modulus_GPa": 108}, "structure": {"cell": {"a": 4.958, "c": 9.901}, "sites": [["Zn", "8d", 0.1943, 0.25, 0.125], ["O", "4a", 0, 0, 0], ["S", "4b", 0, 0, 0.5]], "relaxed_in": "r²SCAN", "starting_structure": "a calculated one from the Open Quantum Materials Database"}, "ground_state": {"method": "r²SCAN", "program": "dft", "energy_above_hull_meV_per_atom": 65, "band_gap_eV": 1.72, "magnetic_order": "none"}, "notes_on_the_results": {"notes": ["With 2% less and more volume (steps of 0.02 in ln V), and the shape and atoms relaxed, the pressure changes by +2.26 and −2.07 GPa, which is a bulk modulus of 108 GPa. Each 1% of volume changes a by 0.36% and c by 0.28%.", "The r²SCAN gap changes by +69 meV when squeezed and by −69 meV when stretched, so dE/d ln V is −3.45 eV and dE/dP is 31.9 meV per GPa.", "The gap stays direct, so the least direct gap has nearly the same slope."]}, "run_times": {"this_property": ["r²SCAN relaxation in a fixed cell, 5 runs (8 atoms, 400 k-points): from 12 s (2 steps) to 18 s (3 steps) on 4 vCPUs (AMD EPYC), summing to 73 s.", "r²SCAN single point with band energies, 3 runs (8 atoms, 75 k-points): from 7 s (bands at 21 k-points) to 8 s (bands at 40 k-points) on 4 vCPUs (AMD EPYC), summing to 22 s.", "Together these used 6.3 vCPU-minutes."]}}